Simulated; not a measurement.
{"formula": "C25H30Cl2FeN6O8", "space_group": "P1", "property": "band gap", "method": {"name": "HSE06, without phonons or spin–orbit coupling, but for the values that name the coupling", "program": "dft", "known_error": ""}, "notes": ["If this gap lies between the filled and the empty d levels of Fe, HSE06 may overstate it, since in pyrite it sets such levels over 1 eV farther apart than GW does (Zhang and Jiang, 2021, Front. Chem. 9, 747972).", "Coordinates of k are in the reciprocal axes of the conventional cell."], "structure": {"cell": {"a": 8.282, "b": 9.682, "c": 10.442, "alpha": 63.26, "beta": 67.95, "gamma": 86.24}, "sites": [["N", "1a", 0, 0, 0], ["N", "1a", 0.0134, 0.2925, 0.8122], ["N", "1a", 0.0956, 0.2364, 0.0533], ["N", "1a", 0.6904, 0.1061, 0.0212], ["N", "1a", 0.776, 0.0435, 0.2565], ["N", "1a", 0.8076, 0.3653, 0.0307], ["H", "1a", 0.0126, 0.1279, 0.2929], ["H", "1a", 0.0524, 0.4979, 0.1867], ["H", "1a", 0.0474, 0.587, 0.3033], ["H", "1a", 0.1184, 0.2325, 0.6254], ["H", "1a", 0.1653, 0.1481, 0.4339], ["H", "1a", 0.1883, 0.9527, 0.6781], ["H", "1a", 0.2175, 0.6946, 0.8725], ["H", "1a", 0.2304, 0.4723, 0.6839], ["H", "1a", 0.2489, 0.5793, 0.1678], ["H", "1a", 0.2875, 0.2833, 0.7267], ["H", "1a", 0.274, 0.3382, 0.3503], ["H", "1a", 0.3039, 0.0262, 0.0748], ["H", "1a", 0.3972, 0.1851, 0.3402], ["H", "1a", 0.4401, -0.0105, 0.9166], ["H", "1a", 0.399, 0.8514, 0.1141], ["H", "1a", 0.4633, 0.4819, 0.7937], ["H", "1a", 0.4987, 0.4281, 0.0383], ["H", "1a", 0.4793, 0.8103, 0.5686], ["H", "1a", 0.5054, 0.5245, 0.3424], ["H", "1a", 0.6299, 0.8758, 0.6216], ["H", "1a", 0.6328, 0.7088, 0.2279], ["H", "1a", 0.6813, 0.7295, 0.5582], ["H", "1a", 0.7195, 0.5423, 0.3328], ["H", "1a", 0.7206, 0.7857, 0.9521], ["H", "1a", 0.7227, 0.3082, 0.2633], ["H", "1a", 0.795, 0.3715, 0.7591], ["H", "1a", 0.8446, 0.7184, 0.7338], ["H", "1a", 0.8927, 0.1702, 0.7423], ["H", "1a", 0.9812, 0.5147, 0.6475], ["H", "1a", 0.974, 0.844, 0.2231], ["Fe", "1a", 0.8894, 0.1687, 0.0403], ["C", "1a", 0.0199, 0.862, 0.1043], ["C", "1a", 0.0207, 0.1853, 0.7447], ["C", "1a", 0.0587, 0.0314, 0.8491], ["C", "1a", 0.0964, 0.7472, 0.0651], ["C", "1a", 0.1111, 0.5948, 0.1878], ["C", "1a", 0.1159, 0.2058, 0.1851], ["C", "1a", 0.1409, 0.9247, 0.7998], ["C", "1a", 0.158, 0.781, 0.9088], ["C", "1a", 0.1965, 0.3514, 0.7741], ["C", "1a", 0.22, 0.3332, 0.9153], ["C", "1a", 0.2604, 0.2694, 0.1861], ["C", "1a", 0.275, 0.2327, 0.3362], ["C", "1a", 0.3663, 0.4043, 0.9068], ["C", "1a", 0.3864, 0.3723, 0.0427], ["C", "1a", 0.4199, 0.975, 0.0315], ["C", "1a", 0.5704, 0.0491, 0.0241], ["C", "1a", 0.6177, 0.8352, 0.5433], ["C", "1a", 0.6381, 0.5844, 0.2644], ["C", "1a", 0.7033, 0.9531, 0.3848], ["C", "1a", 0.7081, 0.5517, 0.1275], ["C", "1a", 0.7424, 0.6663, 0.9758], ["C", "1a", 0.7444, 0.4019, 0.1485], ["C", "1a", 0.8103, 0.6294, 0.8529], ["C", "1a", 0.841, 0.4775, 0.8838], ["C", "1a", 0.9067, 0.4211, 0.7633], ["O", "1a", 0.0432, 0.8442, 0.4562], ["O", "1a", 0.2036, 0.7247, 0.6162], ["O", "1a", 0.2349, 0.6632, 0.4132], ["O", "1a", 0.352, 0.9114, 0.354], ["O", "1a", 0.537, 0.1732, 0.5438], ["O", "1a", 0.6068, 0.2774, 0.6856], ["O", "1a", 0.7035, 0.0386, 0.6948], ["O", "1a", 0.831, 0.275, 0.4641], ["Cl", "1a", 0.2089, 0.7867, 0.4589], ["Cl", "1a", 0.6698, 0.1916, 0.5961]], "relaxed_in": "r²SCAN+rVV10", "starting_structure": "a measured one from the Crystallography Open Database"}, "values": {"band_gap_eV": 3.67, "gap_type": "indirect", "valence_top_at": "zone-boundary point k = (0, 0.5, 0.5)", "conduction_bottom_at": "zone-boundary point k = (0.5, 0, 0)", "least_direct_gap_eV": 3.75, "least_direct_gap_at": "Γ", "band_gap_with_spin_orbit_eV": 3.66}, "ground_state": {"method": "r²SCAN+rVV10", "program": "dft", "energy_above_hull_meV_per_atom": 431, "band_gap_eV": 2.39, "magnetic_order": "none"}, "notes_on_the_results": {"notes": ["The gap with spin–orbit coupling is HSE06's, less the 0.01 eV that the coupling takes from the gap in r²SCAN on this structure.", "The remaining notes are on the crystal's structure and ground state.", "Its volume ends 8% smaller than in the measured structure from which it began. The calculation leaves out thermal and zero-point expansion."]}, "run_times": {"this_property": ["HSE06 single point with band energies (72 atoms, 18 k-points, bands at 6 k-points): 95 s on 32 vCPUs (Intel Xeon).", "r²SCAN single point, 2 runs (72 atoms): 29 s (18 k-points) and 46 s (64 k-points) on 16 vCPUs (Intel Xeon).", "r²SCAN single point with band energies, 3 runs (72 atoms, 18 k-points): from 47 s (bands at 15 k-points) to 2.0 min (bands at 68 k-points) on 16 vCPUs (Intel Xeon), summing to 4.1 min.", "r²SCAN+SOC single point with band energies (72 atoms, 18 k-points, with a search for the band edges over many further k-points): 4.6 min on 16 vCPUs (Intel Xeon).", "Together these used 3.5 vCPU-hours.", "Of these, the runs added for a study of the band edges with spin–orbit coupling (methods run: r²SCAN, r²SCAN+SOC) used 2.6 vCPU-hours.", "A calculation may also rest on runs that weren't added for it."]}}